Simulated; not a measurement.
{"formula": "ZrNiAl3", "space_group": "Pnma", "property": "optical response and colour of a metal", "method": {"name": "r²SCAN", "program": "dft", "known_error": "In our tests on 21 metals, its reflectance near 633 nm missed the measured one by 4 percentage points in the median, but by 19 to 28 in copper, TiN and AuAl₂, and in an earlier test by 38 in VN."}, "notes": ["The spectrum is that of independent particles, without local fields or spin–orbit coupling. The free electrons' damping isn't calculated, but taken as 0.1 eV. The transitions between bands are smeared by 0.1 eV, and their lifetimes, which would smooth peaks and dips, are left out.", "A reflectance is a flat surface's at normal incidence, and the colour is that of its mirror reflection in daylight. They and ε are means over polarisations. The film is free-standing and has that mean ε, and the sunlight is AM1.5G. The sphere is far smaller than the wavelength, and a value for a range is a mean over photon energy.", "The lowest plasmon is taken as the first energy at which ε₁ rises through zero with an ε₂ under 2, or under 5 if that zero is sharp. The strongest peak of energy loss can lie far higher. Over 8 eV ε₁ often grazes zero, so the plasmon can be many eV wide, and another zero could have counted. Its energy hasn't been tested against measurement."], "values": {"unscreened_plasma_energy_of_free_electrons_eV": 3.14, "least_unscreened_plasma_energy_over_polarisations_eV": 2.17, "polarisation_of_plasmon_and_onset": "along b", "lowest_plasmon_eV": 16.65, "interband_onset_eV": null, "reflectance_percent": {"450 nm": 51, "550 nm": 50, "633 nm": 52, "650 nm": 52}, "permittivity_at_633_nm": {"ε1": 4.3, "ε2": 22}, "interband_ε2": {"0.5 eV": 47, "0.75 eV": 30, "1 eV": 27, "1.25 eV": 27, "1.5 eV": 26, "2 eV": 22, "3 eV": 17, "5 eV": 12}, "colour_CIELAB": {"L*": 76, "a*": 1, "b*": 0, "C*": 1}, "sunlight_absorbed_by_an_opaque_piece_percent": 46, "daylight_through_a_10_nm_film_percent": 22, "width_of_hyperbolic_range_eV": 0.0, "absorption_of_a_small_sphere_in_water_um2_per_um3": {"400 to 700 nm": 12, "700 to 1350 nm": 4.8}, "mean_interband_ε2_from_800_to_2500_nm": 30}, "structure": {"cell": {"a": 7.91, "b": 3.93, "c": 10.195}, "sites": [["Zr", "4c", 0.1845, 0.25, 0.0122], ["Ni", "4c", 0.1018, 0.25, 0.3528], ["Al", "4c", 0.0586, 0.25, 0.5817], ["Al", "4c", 0.3586, 0.25, 0.7166], ["Al", "4c", 0.3859, 0.25, 0.2993]], "relaxed_in": "r²SCAN", "starting_structure": "a calculated one from the Alexandria database"}, "ground_state": {"method": "r²SCAN", "program": "dft", "energy_above_hull_meV_per_atom": 44, "magnetic_order": "none"}, "notes_on_the_results": {"notes": ["The free electrons' plasma energy is 3.14 eV (2.5 along a, 4.3 along b and 2.2 along c). The plasmon is given for light polarised along b, where the crystal conducts best. That polarisation's ε₁ first rises through zero at 1.18 eV, but with an ε₂ of 24 that is too damped to count as a plasmon. The lowest zero that is sharp, or has little loss, is the plasmon at 16.65 eV.", "For light polarised along b, the ε₂ of the transitions between bands is already over 1 at 0.3 eV, the lowest energy that is looked at, so no onset is given. A clear window, in which it stays under 1 just above the plasmon, is looked for only where the plasmon lies under 5 eV.", "At 633 nm, by axis, ε is 4.6 + 29i along a, 3.3 + 16i along b and 5.1 + 21i along c. Depending on the polarisation, it reflects 58% along a, 47% along b and 51% along c, a contrast of 10 points by the unrounded values.", "The absorption of a small sphere of it in water has no strong, clear peak between 0.5 and 5 eV, but rises to 47 μm² per μm³ by 5 eV. The sphere's plasmon needs ε₁ near −3.5 and a small ε₂.", "From 2.77 eV to 4.08 eV, ε₁ is negative for one polarisation and positive for another, and that is the widest of several such stretches. But to count as hyperbolic it has to be larger in size than ε₂ in both, and no such range is 0.05 eV wide. Within that stretch it comes nearest at 3.19 eV, where ε is −3.1 + 17i along a, 3.5 + 18i along b and 2.0 + 17i along c."]}, "run_times": {"this_property": ["r²SCAN single point with independent-particle optics (20 atoms, 192 k-points, 96-point k-mesh for the optics, 215 bands, k·p interpolation between the k-points): 44 s on 16 vCPUs (AMD EPYC)."]}}